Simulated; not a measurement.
{"series": "RhCl(CO)* → RhCl* + CO* on Rh(211)", "what_changes": "the layer that covers the face", "about": "These values are gathered from the members' own records, and the series may have further members that aren't given here. A pair of members is compared in the methods that have both. The methods disagree on it if two put it in opposite orders, each by more than any stated margin, and it's otherwise too close to tell if one is within that margin. Signs are counted likewise. A percentage is null where the mean size is within the margin. Agreement between methods doesn't show that they're right.", "quantities": [{"quantity": "the top above the reactants, in eV", "methods_and_checks": ["Plane-wave PAW DFT. rev-vdW-DF2 made the structures and vibrations, from starts that learned potentials proposed, and r²SCAN+rVV10, optB88-vdW and RPBE are single points on those structures. optB88-vdW is close kin to rev-vdW-DF2, so their agreement shows little. RPBE has no dispersion, so it binds large fragments too weakly, to the slab and to each other. A star marks what is adsorbed. Energies are electronic, with no zero-point energy unless they say so. PET-MAD ran with D3 dispersion. A covered cell keeps its whole layer, and no barrier to getting through that is counted. Against 15 barriers of small molecules on Ru, Rh, Ir and NiAl, derived from measurements (three are those of functionals that match molecular beams, one of them RPBE), the mean absolute error was 0.41 eV (46% of the mean size) in rev-vdW-DF2, 0.50 (55%) in r²SCAN+rVV10, 0.35 (39%) in optB88-vdW and 0.16 (18%) in RPBE. On average rev-vdW-DF2 put the 7 from the gas 0.56 eV (77%) too low, the 5 splittings on the surface 0.29 eV (31%) too low and the 3 recombinations 0.28 eV (22%) too high. In rev-vdW-DF2, 29 differences between them of over 0.2 eV (0.87 on average) were 58% off, and 86% had the right sign. So rev-vdW-DF2 missed our pass mark (0.2 eV and 25%, with differences under 50% off and 85% right in sign). RPBE met it. Trends between faces are barely tested. No measured case had a halogen, a precursor or a large ligand, or was on Mo or a silicide. That check is of clean faces. Among spectators only two values were checked, water's binding among O on Ru and CO's barrier to burning among O on Rh (with 0.44 of a layer, against the measured 0.5), and the mean absolute error was 0.18 eV (20% of the mean size) in rev-vdW-DF2, 0.33 (37%) in r²SCAN+rVV10, 0.18 (21%) in optB88-vdW and 0.27 (30%) in RPBE. These are too few for a pass."], "members": [{"member": "none", "rev-vdW-DF2": 0.28, "r²SCAN+rVV10": 0.3, "optB88-vdW": 0.22, "RPBE": 0.23}, {"member": "CO*, 6 in the cell, or 5.6 a nm²", "note": "The saddle's mode hardly changes the reacting Rh–C distance, so it's mainly another motion, such as a turn, a slide or an approach to the slab. Its own record lists doubts.", "rev-vdW-DF2": 0.15, "r²SCAN+rVV10": 0.1, "optB88-vdW": 0.1, "RPBE": 0.18}, {"member": "O*, 16 in the cell, or 15.0 a nm²", "note": "Its own record lists doubts. ", "rev-vdW-DF2": 2.31, "r²SCAN+rVV10": 2.32, "optB88-vdW": 2.22, "RPBE": 2.3}], "agreement": {"margin": 0.05, "all methods but RPBE": {"on_each_member's_sign": {"agree": 3, "disagree": 0}, "on_each_pair's_order": {"agree": 3, "disagree": 0}}, "all methods": {"on_each_member's_sign": {"agree": 3, "disagree": 0}, "on_each_pair's_order": {"agree": 2, "disagree": 0, "too_close_to_tell": 1}}, "r²SCAN+rVV10 against rev-vdW-DF2": {"on_each_member's_sign": {"agree": 3, "disagree": 0}, "on_each_pair's_order": {"agree": 3, "disagree": 0}, "mean_difference": -0.00667, "mean_absolute_difference_as_percent_of_the_mean_size": 2.9, "mean_absolute_difference_in_changes_between_members_as_percent_of_their_mean_size": 3.2}, "optB88-vdW against rev-vdW-DF2": {"on_each_member's_sign": {"agree": 3, "disagree": 0}, "on_each_pair's_order": {"agree": 3, "disagree": 0}, "mean_difference": -0.0667, "mean_absolute_difference_as_percent_of_the_mean_size": 7.3, "mean_absolute_difference_in_changes_between_members_as_percent_of_their_mean_size": 1.9}, "RPBE against rev-vdW-DF2": {"on_each_member's_sign": {"agree": 3, "disagree": 0}, "on_each_pair's_order": {"agree": 2, "disagree": 0, "too_close_to_tell": 1}, "mean_difference": -0.01, "mean_absolute_difference_as_percent_of_the_mean_size": 3.3, "mean_absolute_difference_in_changes_between_members_as_percent_of_their_mean_size": 3.7}}}]}